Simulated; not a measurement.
{"formula": "CuZnGe2O6", "space_group": "C2/c", "property": "relaxed structure and formation energy", "method": {"name": "r²SCAN+U (U = 3 eV on Cu)", "program": "dft", "known_error": "On oxides, oxysalts and halides of mono- and divalent Cu in our tests, each left out of the fit of its elements' energies, it missed measured formation enthalpies by 0.02 eV per atom on average. Its competing phases and elements may have used any of our builds. Put on one zero, their energies agreed within 0.13 meV per atom in nine of ten, but about one magnetic run in fifty ended in another state."}, "notes": ["The hull is built from a list of measured and predicted phases of these elements, in the same method. Most of those were relaxed by a learned potential and then loosely by DFT, which in a few left the potential's cell as it was.", "The energies of the metals with a U, and of O₂, F₂ and Cl₂, each have a shift that is fitted to measured formation enthalpies.", "A label such as O1 counts that element's sites, in the structure's order.", "In our tests on ten oxides and oxychlorides of divalent Cu, the gap in r²SCAN with a U missed measured ones by 0.4 eV on average, and was from 1.0 too narrow to 0.4 too wide.", "r²SCAN+U can choose the wrong magnetic order, or give one to a crystal that really has none."], "caution": "Some of these results are doubtful; see the notes after them.", "structure": {"cell": {"a": 9.786, "b": 9.078, "c": 5.162, "beta": 103.98}, "sites": [["Cu", "4e", 0, 0.2671, 0.25], ["Zn", "4e", 0, 0.907, 0.25], ["Ge", "8f", 0.1991, 0.4072, 0.7728], ["O", "8f", 0.1173, 0.0896, 0.1344], ["O", "8f", 0.1157, 0.2548, 0.6058], ["O", "8f", 0.14, 0.4338, 1.0715]], "relaxed_in": "r²SCAN+U (U = 3 eV on Cu)", "before_relaxation": {"source": "a calculated one from the Alexandria database", "space_group": "C2/c", "cell": {"a": 10.221, "b": 9.244, "c": 5.468, "beta": 110.06}, "sites": [["Cu", "4e", 0, 0.2451, 0.25], ["Zn", "4e", 0, 0.9004, 0.25], ["Ge", "8f", 0.1983, 0.4098, 0.7379], ["O", "8f", 0.1167, 0.0884, 0.1382], ["O", "8f", 0.1193, 0.2447, 0.6056], ["O", "8f", 0.1367, 0.4514, 0.9982]]}}, "values": {"formation_energy_eV_per_atom": -1.629, "energy_above_hull_meV_per_atom": 39, "band_gap_eV": 2.2, "gap_is_direct": false, "least_direct_gap_eV": 2.34, "density_g_per_cm3": 5.53, "volume_Å3_per_atom": 11.12, "magnetic_order": "antiferromagnetic", "kind_of_order_is_decided_in_this_method": true, "net_moment_μB_per_formula_unit": 0.0, "dimensions_of_bonding": 3, "is_polar": false, "nearest_neighbours_Å": {"Ge–O": 1.73, "Cu–O": 1.91, "Zn–O": 2.04}, "neighbours": {"Cu": "6 O (2 at 1.91, 2 at 2.14 and 2 at 2.37 Å, the nearest two 173° apart) [CuO₆ octahedron, uneven bonds, angles 83 to 101°]", "Zn": "6 O (2 at 2.04, 2 at 2.10 and 2 at 2.18 Å) [ZnO₆ octahedron, angles 81 to 98°]", "Ge": "4 O (1 at 1.73, 1 at 1.74 and 2 at 1.79 Å) [GeO₄ tetrahedron, angles 105 to 119°]", "O1": "1 Ge at 1.74 Å, 2 Zn at 2.04 and 2.18 Å and 1 Cu at 2.14 Å", "O2": "1 Ge at 1.73 Å, 1 Cu at 1.91 Å and 1 Zn at 2.10 Å", "O3": "2 Ge at 1.79 Å (119° apart) and 1 Cu at 2.37 Å"}, "shortest_distances_of_other_pairs_Å": {"Cu–Zn": 3.03, "Ge–Ge": 3.08, "Zn–Zn": 3.08, "Cu–Ge": 3.19, "Zn–Ge": 3.35}, "lowest_mixture_of_other_formulas": [{"formula": "GeO2", "space_group": "P4_2/mnm", "share_of_atoms": 0.45, "formation_energy_eV_per_atom": -1.917, "structure_is_from": "the Materials Project"}, {"formula": "Zn2GeO4", "space_group": "P4_122", "share_of_atoms": 0.35, "formation_energy_eV_per_atom": -1.838, "structure_is_from": "Alexandria"}, {"formula": "CuO", "space_group": "C2/c", "share_of_atoms": 0.2, "formation_energy_eV_per_atom": -0.813, "structure_is_from": "the Materials Project"}], "energy_above_that_mixture_meV_per_atom": 39}, "notes_on_the_results": {"notes": ["DFT reaches this structure both by itself and after a learned potential has taken the relaxation's first steps. No distortion of lower symmetry was looked for, except any that an order of spins or orbitals brings, so the crystal may be unstable against one.", "The lowest orders that were compared lie within 1 meV per magnetic atom of each other, so in this method the crystal would order only below about 10 K, if at all, unless other pairs of spins couple more strongly.", "The crystal's relaxation moved far from the starting structure.", "Through its 6 O, Cu shares edges with 3 Zn, and corners with 8 Ge. Through its 6 O, Zn shares edges with 3 Cu and 2 Zn, and corners with 6 Ge. Through its 4 O, Ge shares corners with 4 Cu, 3 Zn and 2 Ge (Ge–O–Ge 119°).", "The formation energy is relative to Cu's fitted energy, hcp Zn, diamond Ge and O₂'s fitted energy.", "The Zn₂GeO₄ in the mixture lies 8 meV per atom below a measured form, which is in space group R-3 (COD 9014631).", "Another structure of this formula, one from the Materials Project in space group C2/c too but with its atoms arranged differently, lies 7 meV per atom above the crystal.", "Occupations of the d shells' natural orbitals, out of 1 for each spin, with U = 3 eV on Cu: Cu, majority 1.00 × 3, 0.99 × 2 and minority 1.00 × 3, 0.99, 0.27.", "The electrons with a U may settle in several states, and this is the lowest that a search found in this cell.", "The band gap is indirect, from a point near k = (0.9, 0, −0.16) to a point near k = (0.26, 0, 0.34). The least direct gap lies at the zone-boundary point k = (0, 0, 0.5). Here k is in the reciprocal axes of the conventional cell."]}, "run_times": {"relaxation_and_ground_state": ["The learned potential PET-MAD, first guess at the structure, which DFT may not use (20 atoms): 19 s on 4 vCPUs (AMD EPYC).", "r²SCAN+U single point, 11 runs (20 atoms): from 12 s (48 k-points, light settings) to 30 s (48 k-points, spin-polarised, light settings) on 4 vCPUs (AMD EPYC), summing to 3.7 min.", "r²SCAN+U single point, 17 runs (spin-polarised): from 10 s (20 atoms, 64 k-points, light settings) to 37 s (40 atoms, 72 k-points, light settings) on 16 vCPUs (AMD EPYC), summing to 5.2 min.", "r²SCAN+U search for the lowest filling of the orbitals, 3 runs (20 atoms, 12 k-points, spin-polarised, light settings): 18 to 79 s each on 4 vCPUs (AMD EPYC), summing to 2.4 min.", "r²SCAN+U relaxation, 5 runs (spin-polarised): from 9 s (20 atoms, 30 k-points, 2 steps) to 57 s (40 atoms, 24 k-points, 10 steps) on 16 vCPUs (AMD EPYC), summing to 2.0 min.", "r²SCAN+U single point with band energies, 3 runs (20 atoms, 180 k-points, spin-polarised): from 36 s (bands at 38 k-points) to 52 s (bands at 98 k-points) on 16 vCPUs (AMD EPYC), summing to 2.1 min.", "Together these used 2.9 vCPU-hours."]}}